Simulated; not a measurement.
{"formula": "Li2ZrTeO6", "space_group": "R3", "property": "phonon spectrum", "method": {"name": "harmonic phonons by finite displacements in r²SCAN", "program": "The DFT code for the forces and phonopy 4.13 for the interpolation, with our own scripts for the force constants and sums", "known_error": "In our tests of r²SCAN on insulators without moments, the highest optical frequency at Γ, without any longitudinal shift, was typically 1.3% from the measured one (91 crystals) and the entropy at 298 K 1.2% (62), with nine in ten within about 6 and 4%, but one soft polar mode was 30% too low."}, "notes": ["The force constants are from frozen waves at 4 distinct wavevectors, on a superlattice that is at least 10 Å across.", "The LO–TO splitting is from Born charges and ε∞ found by perturbation theory with r²SCAN.", "The optical frequencies at Γ are without the shift of the longitudinal modes.", "The sums over the modes are given whether or not the crystal survives to each temperature, and leave out anharmonicity and thermal expansion.", "An instability between the calculated wavevectors could be missed, as could a weak one to a uniform strain.", "The Debye temperature is that of a Debye spectrum with the same mean frequency, and can lie far from the usual one, which rests on the sound waves.", "The dispersion's lines are in the reciprocal axes of the conventional cell, and run from Γ up to the wave that doubles the primitive cell. A point with * is interpolated, which is least sure for the lowest branches, and can make a real mode imaginary. At ζ = 0 the longitudinal modes have their shift for that direction.", "Wavevectors q are in the reciprocal axes of the conventional cell.", "The values leave out spin–orbit coupling.", "The remaining notes are on the crystal's structure and ground state.", "The gap in r²SCAN is typically 20 to 30% too narrow, by our tests."], "caution": "The crystal's structure or ground state is in some doubt; see the notes after the results.", "values": {"has_imaginary_modes": false, "highest_frequency_cm-1": 835, "optical_frequencies_at_gamma_cm-1": [179, 186, 199, 199, 227, 227, 249, 249, 291, 337, 361, 386, 386, 416, 421, 421, 436, 436, 464, 471, 471, 618, 618, 638, 663, 663, 810], "highest_longitudinal_frequency_at_gamma_cm-1": 831, "frequencies_at_zone_boundary_cm-1": {"q = (0, 1/2, 1)": [100, 109, 133, 172, 174, 197, 218, 221, 239, 274, 289, 291, 312, 329, 362, 375, 409, 419, 431, 457, 474, 481, 494, 530, 622, 636, 644, 657, 793, 803], "q = (1/2, 0, 1/2)": [136, 144, 151, 155, 170, 180, 202, 211, 221, 259, 290, 317, 337, 353, 389, 395, 397, 415, 425, 434, 449, 452, 501, 538, 581, 596, 668, 677, 800, 824], "q = (0, 0, 3/2)": [142, 142, 152, 152, 161, 189, 230, 230, 239, 288, 288, 304, 318, 395, 395, 407, 419, 419, 431, 431, 456, 462, 462, 480, 591, 591, 679, 679, 800, 835]}, "dispersion_cm-1": {"(ζ, 0, 0)": {"ζ = 0": [0, 0, 0, 179, 186, 199, 211, 227, 241, 249, 287, 291, 337, 361, 386, 389, 416, 421, 430, 436, 464, 467, 471, 529, 618, 626, 638, 663, 810, 826], "ζ = 3/4*": [105, 127, 155, 168, 176, 189, 209, 229, 234, 269, 281, 313, 333, 360, 374, 405, 411, 420, 430, 438, 444, 466, 487, 515, 592, 627, 641, 683, 800, 824], "ζ = 3/2": [100, 109, 133, 172, 174, 197, 218, 221, 239, 274, 289, 291, 312, 329, 362, 375, 409, 419, 431, 457, 474, 481, 494, 530, 622, 636, 644, 657, 793, 803]}, "(ζ, ζ, 0)": {"ζ = 0": [0, 0, 0, 179, 186, 199, 211, 227, 241, 249, 287, 291, 337, 361, 386, 389, 416, 421, 430, 436, 464, 467, 471, 529, 618, 626, 638, 663, 810, 826], "ζ = 1/3*": [125, 128, 139, 158, 181, 195, 196, 212, 223, 268, 297, 302, 319, 353, 383, 388, 399, 405, 431, 442, 453, 462, 512, 535, 593, 630, 647, 668, 797, 813], "ζ = 1/2": [100, 109, 133, 172, 174, 197, 218, 221, 239, 274, 289, 291, 312, 329, 362, 375, 409, 419, 431, 457, 474, 481, 494, 530, 622, 636, 644, 657, 793, 803]}, "(0, 0, ζ)": {"ζ = 0": [0, 0, 0, 179, 199, 199, 227, 227, 249, 249, 263, 319, 361, 386, 386, 408, 421, 421, 429, 436, 436, 471, 471, 472, 618, 618, 663, 663, 808, 831], "ζ = 3/4*": [85, 88, 121, 175, 180, 186, 215, 231, 255, 272, 280, 301, 348, 381, 389, 408, 422, 422, 432, 436, 441, 467, 468, 478, 594, 611, 667, 679, 804, 833], "ζ = 3/2": [142, 142, 152, 152, 161, 189, 230, 230, 239, 288, 288, 304, 318, 395, 395, 407, 419, 419, 431, 431, 456, 462, 462, 480, 591, 591, 679, 679, 800, 835]}}, "density_of_states": {"bin_width_cm-1": 50, "percent_of_modes": [0, 1, 8, 12, 9, 7, 8, 8, 15, 8, 4, 2, 6, 5, 0, 2, 5]}, "mean_frequency_cm-1": 389, "mean_frequency_by_element_cm-1": {"Li": 355, "Zr": 223, "Te": 264, "O": 448}, "debye_temperature_of_the_mean_frequency_K": 745, "widest_gap_cm-1": 110, "branch_groups": [{"branches": 24, "range_cm-1": [0, 538], "kinetic_energy_percent": {"O": 51, "Li": 25, "Zr": 12, "Te": 12}}, {"branches": 4, "range_cm-1": [581, 683], "kinetic_energy_percent": {"O": 95}}, {"branches": 2, "range_cm-1": [793, 835], "kinetic_energy_percent": {"O": 93}}], "zero_point_energy_meV_per_atom": 72.3, "vibrational_free_energy_meV_per_atom": {"50 K": 72, "100 K": 71, "200 K": 65, "298 K": 51, "600 K": -26, "1000 K": -182}, "vibrational_entropy_J_per_K_mol_atoms": {"50 K": 0.6, "100 K": 3.1, "200 K": 10.1, "298 K": 16.6, "600 K": 31.3, "1000 K": 43.3}, "isochoric_heat_capacity_J_per_K_mol_atoms": {"50 K": 1.7, "100 K": 6.3, "200 K": 14.1, "298 K": 18.4, "600 K": 22.9, "1000 K": 24.2}, "isochoric_specific_heat_at_298_K_J_per_g_K": 0.561, "mean_on_site_force_constant_N_per_m": {"Li": 57, "Zr": 352, "Te": 747, "O": 226}, "rms_displacement_along_one_axis_at_298_K_Å": {"Li": 0.122, "Zr": 0.058, "Te": 0.05, "O": 0.077}, "rms_displacement_along_one_axis_at_0_K_Å": {"Li": 0.089, "Zr": 0.033, "Te": 0.027, "O": 0.055}, "rms_displacement_by_axis_at_298_K_Å": {"Li": {"c": 0.154, "perpendicular to c": 0.103}, "Zr": {"c": 0.058, "perpendicular to c": 0.059}, "Te": {"c": 0.049, "perpendicular to c": 0.05}, "O": {"c": 0.081, "perpendicular to c": 0.075}}}, "structure": {"cell": {"a": 5.167, "c": 13.898}, "sites": [["Li", "3a", 0, 0, 0], ["Li", "3a", 0, 0, 0.5111], ["Zr", "3a", 0, 0, 0.7254], ["Te", "3a", 0, 0, 0.2211], ["O", "9b", 0.0359, 0.7083, 0.2951], ["O", "9b", 0.048, 0.3608, 0.8025]], "relaxed_in": "r²SCAN", "starting_structure": "a measured one from the Crystallography Open Database"}, "ground_state": {"method": "r²SCAN", "program": "dft", "energy_above_hull_meV_per_atom": 0, "magnetic_order": "none"}, "notes_on_the_results": {"notes": ["The zone's boundary is listed only where a wave doubles the cell. The softest mode there has 39% of its kinetic energy on Zr, 37% on Te and 20% on O. Li moves furthest.", "The remaining notes are on the crystal's structure and ground state.", "The crystal's relaxation moved far from the starting structure."]}, "run_times": {"this_property": ["r²SCAN single point, 93 runs: from 10 s (10 atoms, 128 k-points) to 33 s (20 atoms, 64 k-points) on 4 vCPUs (AMD EPYC), summing to 32 min.", "r²SCAN DFPT permittivity and Born charges with their ground state (10 atoms, 98 k-points, further k-points of its own for the field's response): 10 s on 16 vCPUs (AMD EPYC).", "phonopy, phonon spectrum and thermal properties from given force constants (10 atoms): 5 s on 4 vCPUs (AMD EPYC).", "phonopy, phonon density of states from given force constants (10 atoms): 3 s on 4 vCPUs (AMD EPYC).", "phonopy, phonon dispersion from given force constants (10 atoms): 1 s on 4 vCPUs (AMD EPYC).", "Together these used 2.2 vCPU-hours."]}}